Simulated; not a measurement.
{"formula": "Ho2RhSi3", "space_group": "P6_3/mmc", "property": "optical response and colour of a metal", "method": {"name": "r²SCAN", "program": "our DFT code", "known_error": "In our tests on 21 metals, its reflectance near 633 nm missed the measured one by 4 percentage points in the median, but by 19 to 28 in copper, TiN and AuAl₂, and in an earlier test by 38 in VN."}, "notes": ["The spectrum is that of independent particles, without local fields or spin–orbit coupling. The free electrons' damping isn't calculated, but taken as 0.1 eV. The transitions between bands are smeared by 0.1 eV, and their lifetimes, which would smooth peaks and dips, are left out.", "A reflectance is a flat surface's at normal incidence, and the colour is that of its mirror reflection in daylight. They and ε are means over polarisations. The film is free-standing and has that mean ε, and the sunlight is AM1.5G. The sphere is far smaller than the wavelength, and a value for a range is a mean over photon energy.", "The 4f electrons of Ho are held in the core, so every transition from or to them is missing.", "The lowest plasmon is taken as the first energy at which ε₁ rises through zero with an ε₂ under 2, or under 5 if that zero is sharp. The strongest peak of energy loss can lie far higher. Over 8 eV ε₁ often grazes zero, so the plasmon can be many eV wide, and another zero could have counted. Its energy hasn't been tested against measurement.", "The remaining notes are on the crystal's structure and ground state.", "A measured crystal that otherwise matches it is reported with a distortion to a lower symmetry, which the calculated one lacks.", "Ho is calculated as trivalent, with its 4f electrons held in the core, so their moment and levels are left out. Its PAW file is pslibrary's, regenerated with an added f projector that was set by agreement with VASP."], "values": {"unscreened_plasma_energy_of_free_electrons_eV": 2.91, "least_unscreened_plasma_energy_over_polarisations_eV": 2.85, "polarisation_of_plasmon_and_onset": "none, as they are those of the mean ε", "lowest_plasmon_eV": 16.38, "interband_onset_eV": null, "reflectance_percent": {"450 nm": 46, "550 nm": 50, "633 nm": 52, "650 nm": 52}, "permittivity_at_633_nm": {"ε1": 3.3, "ε2": 23}, "interband_ε2": {"0.5 eV": 30, "0.75 eV": 30, "1 eV": 25, "1.25 eV": 16, "1.5 eV": 19, "2 eV": 23, "3 eV": 14, "5 eV": 9.8}, "colour_CIELAB": {"L*": 76, "a*": 1, "b*": 4, "C*": 4}, "sunlight_absorbed_by_an_opaque_piece_percent": 48, "daylight_through_a_10_nm_film_percent": 25, "width_of_hyperbolic_range_eV": 0.0, "absorption_of_a_small_sphere_in_water_um2_per_um3": {"400 to 700 nm": 14, "700 to 1350 nm": 5.4}, "mean_interband_ε2_from_800_to_2500_nm": 24}, "structure": {"cell": {"a": 8.115, "c": 7.847}, "sites": [["Ho", "2b", 0, 0, 0.25], ["Ho", "6h", 0.4921, 0.9842, 0.25], ["Rh", "4f", "1/3", "2/3", 0.5311], ["Si", "12k", 0.167, 0.334, 0.5003]], "relaxed_in": "r²SCAN", "starting_structure": "a calculated one from the Materials Project"}, "ground_state": {"method": "r²SCAN", "program": "our DFT code", "energy_above_hull_meV_per_atom": 0, "magnetic_order_without_4f_moments": "none"}, "notes_on_the_results": {"notes": ["The free electrons' plasma energy is 2.91 eV (2.8 across c and 3.0 along c). The mean ε₁ first rises through zero at 0.63 eV, but with an ε₂ of 31 that is too damped to count as a plasmon. The lowest zero that is sharp, or has little loss, is the plasmon at 16.38 eV.", "Up to 8 eV, the mean ε₂ of the transitions between bands has a local peak of 25 at 1.8 eV. It is already over 1 at 0.3 eV, the lowest energy that is looked at, so no onset is given. A clear window, in which it stays under 1 just above the plasmon, is looked for only where the plasmon lies under 5 eV.", "At 633 nm, by axis, ε is 3.7 + 30i across c and 2.7 + 10i along c. Depending on the polarisation, it reflects 58% across c and 38% along c, a contrast of 20 points.", "The absorption of a small sphere of it in water has no strong, clear peak between 0.5 and 5 eV, but rises to 48 μm² per μm³ by 5 eV. The sphere's plasmon needs ε₁ near −3.5 and a small ε₂.", "From 3.70 eV to 6.15 eV, ε₁ is negative for one polarisation and positive for another, and that is the widest of several such stretches. But to count as hyperbolic it has to be larger in size than ε₂ in both, and no such range is 0.05 eV wide. Within that stretch it comes nearest at 5.16 eV, where ε is −1.9 + 9.5i across c and 1.7 + 8.3i along c."]}, "run_times": {"this_property": ["Our DFT code, r²SCAN single point with independent-particle optics (24 atoms, 162 k-points, 294 bands, k·p interpolation between the k-points): 4.6 min on 4 vCPUs (AMD EPYC)."]}}